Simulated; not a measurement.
{"formula": "AlCrSe3", "space_group": "Cmc2_1", "property": "magnetic ground state among collinear orders", "method": {"name": "r²SCAN+rVV10", "program": "dft", "known_error": "On insulators without a U in our tests, it told rightly whether a magnet has a net moment or is an antiferromagnet in 124 of 135, missed measured ordered moments by 0.4 μB on average, and gave an order to 9 of 22 that really have none. Its competing phases and elements may have used any of our builds. Put on one zero, their energies agreed within 0.13 meV per atom in nine of ten, but about one magnetic run in fifty ended in another state."}, "notes": ["The moments are spins alone, and a site's is that within a sphere whose radius is about 0.4 of its atom's shortest bond.", "A label such as Se1 counts that element's sites, in the structure's order.", "Without a U, the gap in r²SCAN+rVV10 of a compound with moments on an open d shell can be several times too narrow."], "caution": "Some of these results are doubtful; see the notes after them.", "values": {"magnetic_order": "ferromagnetic", "kind_of_order_is_decided_in_this_method": false, "net_moment_μB_per_formula_unit": 3.0, "magnetisation_T": 0.31, "site_moments_μB": {"Cr": 2.93, "Se1": -0.06, "Se2": -0.07, "Se3": -0.05}, "list_of_orders": [{"order": "parallel spins", "energy_meV_per_magnetic_atom": 0}, {"order": "spins opposed in none of the Cr–Cr pairs at 3.77 Å, half at 4.73 Å and half at 7.30 Å", "energy_meV_per_magnetic_atom": 0.7}, {"order": "spins opposed in none of the Cr–Cr pairs at 3.77 Å, none at 4.73 Å and all at 7.30 Å", "energy_meV_per_magnetic_atom": 1.0}, {"order": "spins opposed in none of the Cr–Cr pairs at 3.77 Å, all at 4.73 Å and none at 7.30 Å", "energy_meV_per_magnetic_atom": 9.6}, {"order": "spins opposed in all of the Cr–Cr pairs at 3.77 Å, half at 4.73 Å and half at 7.30 Å", "energy_meV_per_magnetic_atom": 33}]}, "structure": {"cell": {"a": 3.771, "b": 19.368, "c": 6.14}, "sites": [["Al", "4a", 0, 0.1205, 0], ["Cr", "4a", 0, 0.329, 0.0694], ["Se", "4a", 0, 0.1082, 0.38], ["Se", "4a", 0, 0.2272, 0.7981], ["Se", "4a", 0, 0.4337, 0.3329]], "relaxed_in": "r²SCAN+rVV10", "starting_structure": "a calculated one, made by putting other elements into a structure from the Materials Project or the Crystallography Open Database and relaxing it with the learned potential PET-OMat"}, "ground_state": {"method": "r²SCAN+rVV10", "program": "dft", "energy_above_hull_meV_per_atom": 18}, "notes_on_the_results": {"notes": ["By their coarse meshes of k-points, the list's energies can be several meV off.", "The crystal lies 18 meV per atom above another structure of this formula, one built by analogy with a form of GaCrSe₃, in space group Pnma.", "The magnetic order is undecided, since the lowest states are too close to rank with confidence. One of them has opposed spins and no net moment, and the values are for another.", "This is the lowest state found from ten collinear starts. The list's distances and energies, per Cr, are from rougher runs with fewer k-points, on the structure relaxed from parallel spins. With the two compared states relaxed and with the full k-points, the best other state lies 0.3 meV per Cr higher. The gap depends on the order: in r²SCAN+rVV10 and on the same k-points, another state, with opposed spins and no net moment, has a gap that is 0.36 eV wider. The list leaves out further states, from +11.1 up."]}}